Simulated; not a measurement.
{"formula": "Ge5Si11", "space_group": "P1", "property": "point defect", "of": {"defect": "Si vacancy", "site": ["Si", "1a", 0.9958, 0.4991, 0.4983]}, "method": {"name": "DD-RSH-CAM supercell at one k-point, with the atoms held where r²SCAN left them after a search in PBEsol, and corrected for its size", "program": "VASP 6.6.1, with our DFT code for the band gap and the permittivities, and pydefect 0.10.1 for the correction", "known_error": "This sort of defect wasn't checked systematically, but donors' levels deeper than 0.1 eV were 0.4 eV from measured ones on average, and anion vacancies' 0.2 eV."}, "notes": ["Charges from +2 to −2 were calculated, in a supercell of 64 atoms whose images lie 10.3 Å apart. There, at one mean-value k-point, away from Γ, VASP relaxed 19 defect structures with PBEsol, and then, with r²SCAN, the best at each charge that the defect held. A relaxation stops, often at its first step in the second functional, once it is predicted to gain under 4 meV more in the first or 8 meV in the second, and that gain is counted. One that runs out of steps may have up to 50 meV left. The size correction (after Kumagai and Oba) uses a static permittivity of 12.6 to 12.7 by axis. Of three sites it is on the one that is lowest at a charge of 0, by 0.40 and 0.43 eV in PBEsol. Its other charges were started only there, and on another site its levels may differ. Of the 22 sites that Si has, only three were calculated.", "VASP then ran DD-RSH-CAM on four of the defect's structures and on the perfect cell, with the atoms held. Those are the states that were stable in r²SCAN or might become so, and the hybrid hasn't tested any other charge. The valence-band top is the perfect cell's highest level, moved by r²SCAN's step from its k-point to the true top, and the gap of 1.0 eV is DD-RSH-CAM's by our DFT code. DD-RSH-CAM's share of exact exchange falls from 100% at short range to 8% at long range, which is the inverse of the crystal's electronic permittivity, and is half way between at 0.4 Å."], "caution": "Some of these results are doubtful; see the notes after them.", "structure": {"cell": {"a": 6.746, "b": 10.303, "c": 10.304, "alpha": 81.78, "beta": 83.73, "gamma": 70.9}, "sites": [["Ge", "1a", 0, 0, 0], ["Ge", "1a", 0.0012, 0.2508, 0.2502], ["Ge", "1a", 0.0026, 0.8747, 0.3741], ["Ge", "1a", 0.3693, 0.6746, 0.7389], ["Ge", "1a", 0.3714, 0.4253, 0.4812], ["Ge", "1a", 0.3719, 0.0438, 0.6136], ["Ge", "1a", 0.4946, 0.4347, 0.6924], ["Ge", "1a", 0.5025, 0.1852, 0.4356], ["Ge", "1a", 0.8723, 0.7317, 0.5513], ["Ge", "1a", 0.8784, 0.3564, 0.674], ["Si", "1a", 0.0007, 0.6251, 0.1264], ["Si", "1a", 0.0001, 0.375, 0.8794], ["Si", "1a", 0.3711, 0.2931, 0.8656], ["Si", "1a", 0.3738, 0.547, 0.1103], ["Si", "1a", 0.3793, 0.17, 0.2312], ["Si", "1a", 0.3799, 0.7965, 0.3584], ["Si", "1a", 0.379, 0.9192, 0.9876], ["Si", "1a", 0.4967, 0.8105, 0.562], ["Si", "1a", 0.4994, 0.3132, 0.0637], ["Si", "1a", 0.4984, 0.0608, 0.8182], ["Si", "1a", 0.5018, 0.9369, 0.188], ["Si", "1a", 0.502, 0.5654, 0.3093], ["Si", "1a", 0.5016, 0.6868, 0.9424], ["Si", "1a", 0.8707, 0.2367, 0.0467], ["Si", "1a", 0.8692, 0.9836, 0.7971], ["Si", "1a", 0.8729, 0.8577, 0.1716], ["Si", "1a", 0.8732, 0.4874, 0.2966], ["Si", "1a", 0.874, 0.608, 0.9261], ["Si", "1a", 0.878, 0.1089, 0.4239], ["Si", "1a", 0.9922, 0.7503, 0.7564], ["Si", "1a", 0.9958, 0.4991, 0.4983], ["Si", "1a", 0.9956, 0.1209, 0.6269]], "relaxed_in": "r²SCAN", "starting_structure": "a calculated one from the Open Quantum Materials Database"}, "values": {"host_band_gap_eV": 1.0, "stable_charges": [2, 1, 0, -1], "transition_levels": [{"charges": "+2/+1", "above_valence_band_eV": 0.0, "below_conduction_band_eV": 1.0}, {"charges": "+1/0", "above_valence_band_eV": 0.19, "below_conduction_band_eV": 0.82}, {"charges": "0/-1", "above_valence_band_eV": null, "below_conduction_band_eV": null}]}, "ground_state": {"method": "r²SCAN", "program": "our DFT code", "energy_above_hull_meV_per_atom": 7, "magnetic_order": "none"}, "notes_on_the_results": {"notes": ["A carrier that is widely spread in r²SCAN isn't shown to be localised in the hybrid. In so small a cell its exchange with itself and the size correction then make its level too deep, so that isn't settled.", "As the Fermi level rises through the gap, the defect's charge goes from +2 to +1, then 0, then −1. (+2/+1) lies 0.00 eV above the valence-band top and 1.00 eV below the conduction-band bottom. (+1/0) lies 0.19 eV above the valence-band top and 0.82 eV below the conduction-band bottom. (0/−1) isn't settled, and came out 0.69 eV above the valence-band top and 0.31 eV below the conduction-band bottom.", "Counting from the valence-band top, the study from r²SCAN's energies, in HSE06's gap of 1.1 eV, has (0/−1) at 0.82 eV. That puts (0/−1) 0.26 eV below HSE06's conduction-band bottom.", "At a charge of 0, its nearest Si (at first 2.35 Å away) moves about 0.25 Å inwards, and its 3 nearest Ge (at first 2.39 Å away) move by 0.3 to 0.5 Å inwards. At a charge of −1, with one unpaired electron and 42% of the atoms' spin on two Ge and one Si, its nearest Si (at first 2.35 Å away) moves about 0.25 Å inwards, and its 3 nearest Ge (at first 2.39 Å away) move by 0.3 to 0.5 Å inwards. At a charge of +1, with one unpaired electron and 54% of the atoms' spin on one Si and one Ge, its nearest Si (at first 2.35 Å away) moves about 0.1 Å inwards, and its 3 nearest Ge (at first 2.39 Å away) move about 0.25 Å inwards. At a charge of +2, its nearest Si (at first 2.35 Å away) moves about 0.1 Å inwards, and its 3 nearest Ge (at first 2.39 Å away) move by up to 0.4 Å inwards.", "That near the valence-band top, and at so high a charge, (+2/+1) may not lie in the gap at all, given the error of the correction for the cell's size.", "The charge +1 is stable by only 0.10 eV, which is within this method's error, so it may not be stable at all.", "The remaining notes are on the crystal's structure and ground state.", "At its size, the gap in r²SCAN is typically 20 to 40% too narrow, by our tests, and can be under half the real one."]}, "run_times": {"this_property": ["Our DFT code, r²SCAN DFPT permittivity and Born charges with their ground state (32 atoms, 40 k-points, 105-point k-mesh for the density and further k-points of its own for the field's response): 18 min on 16 vCPUs (AMD EPYC).", "Our DFT code, RPA@r²SCAN dielectric matrix at one q-point with its ground state (32 atoms, 2 k-points, 2,788 empty bands, 100 eV screening cutoff): 4.7 min on 16 vCPUs (AMD EPYC).", "Our DFT code, DD-RSH-CAM single point (32 atoms, 16 k-points): 5.8 min on 32 vCPUs (AMD EPYC).", "Our DFT code, DD-RSH-CAM's screened stand-in single point with band energies (32 atoms, 16 k-points, bands at 7 k-points): 11 min on 32 vCPUs (AMD EPYC).", "Our DFT code, r²SCAN single point (32 atoms, 18 k-points): 14 s on 16 vCPUs (AMD EPYC).", "Our DFT code, HSE06 single point with band energies (32 atoms, 16 k-points, bands at 7 k-points): 7.6 min on 32 vCPUs (AMD EPYC).", "Our DFT code, r²SCAN single point with band energies (32 atoms, 32 k-points, bands at 4 k-points): 20 s on 16 vCPUs (AMD EPYC).", "Our DFT code, r²SCAN DFPT Γ-point phonons, permittivity and Born charges with their ground state (32 atoms, 40 k-points, 105-point k-mesh for the density and further k-points of its own for the field's response): 24 min on 16 vCPUs (AMD EPYC).", "pydefect, finite-size charge corrections, 20 runs: 2 to 4 s each on 4 vCPUs, summing to 52 s.", "Its runs, timed or not, include those on the perfect crystal, and the semilocal search for the defect's structures."]}}